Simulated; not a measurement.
{"formula": "Ti2Ag", "space_group": "I4/mmm", "property": "a calculation that gave no result", "of": {"calculation": "a core-hole calculation", "settings": {"element": "Ti", "functional": "hse06"}}, "method": {"name": "a core-hole calculation in HSE06, for the crystal as relaxed in r²SCAN", "program": "dft"}, "structure": {"cell": {"a": 2.936, "c": 11.888}, "sites": [["Ti", "4e", 0, 0, 0.3284], ["Ag", "2a", 0, 0, 0]], "relaxed_in": "r²SCAN", "starting_structure": "a calculated one from the Materials Project"}, "ground_state": {"method": "r²SCAN", "program": "dft", "energy_above_hull_meV_per_atom": 0, "magnetic_order": "none"}, "notes_on_the_results": {"notes": ["The DFT code gave no binding energy, since with the hole the supercell's moments or occupations changed by more than it allows for a hole."]}, "run_times": {"this_calculation": ["HSE06 single point (3 atoms, 675 k-points): 70 s on 16 vCPUs (AMD EPYC).", "HSE06 ΔSCF core-level binding energy from a ground state and a spin-polarised core-hole run, with its final state rejected (27 atoms, 75 k-points): 72 min on 16 vCPUs (AMD EPYC).", "Together these used 19 vCPU-hours."]}}